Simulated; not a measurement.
{"formula": "SnGe3O8", "space_group": "Immm", "property": "point defect", "of": {"defect": "Al on Ge's site", "site": ["Ge", "4f", 0.2527, 0.5, 0]}, "method": {"name": "r²SCAN supercell at one k-point, searched from several starting structures in PBEsol, relaxed in VASP, given its energies by single points in our DFT code, corrected for its size, and set against HSE06's band edges, with VASP's changes of energy in a larger supercell of 252 atoms", "program": "VASP 6.6.1 for the supercells' structures, with our DFT code for their energies, our DFT code for the band edges and the permittivity, and pydefect 0.10.1 for the correction", "known_error": "Twenty-four acceptors' levels were 0.26 eV from measured ones on average, and mostly too deep, and localised holes were up to 0.8 eV too deep; formation energies were 0.5 eV off for Schottky and Frenkel pairs, nearly all in halides, and a like calculation of neutral oxygen vacancies was 0.8 eV off; those tests had no larger supercell, with which 21 acceptors' error fell from 0.22 to 0.16 eV. All those tests but the oxygen vacancies' had VASP's energies for the supercells, and not our DFT code's. The cells weren't relaxed again in our DFT code, which would usually change the energies only slightly. A capture's relaxation and emission peak are more sensitive to that."}, "notes": ["Only the nearest neighbours are listed, so longer bonds may be left out. An element's sites are numbered in the order in which the structure lists them. HSE06 often makes so wide a gap too narrow, by a few tenths of an eV or, in the widest, by over 2 eV, so levels may lie further from one edge or both than is given, and one just inside the true gap may be missed. The edges' error also passes into the formation energies of charged states, and of those with a shallow or localised carrier.", "The remaining notes are on the crystal's structure and ground state.", "The gap of an oxide of Zn, Cd, In or tetravalent Sn in r²SCAN is often half the real one."], "caution": "Some of these results are doubtful; see the notes after them.", "values": {"host_band_gap_eV": 3.28, "stable_charges": [0, -1], "further_charges_may_be_stable": true, "transition_levels": [{"charges": "0/-1", "above_valence_band_eV": 0.84, "below_conduction_band_eV": 2.44, "kind": "hole localised at the defect"}], "formation_energy_with_fermi_level_at_valence_band_top_eV": {"+1": 1.72, "0": 1.54, "-1": 2.38}, "formation_energy_with_fermi_level_in_mid_gap_eV": 0.74, "growth_for_these_energies": {"favours_the_defect": "most", "chemical_potentials_from_elements_at_0_K_eV": {"Al": -6.67, "Ge": -3.25}, "in_equilibrium_with": ["the phases into which the crystal would decompose, in its place", "O₂ gas at 1000 K and 1 bar", "solid SnO₂ from the Materials Project", "solid Al₂GeO₅ (structure by analogy)"]}, "unpaired_electrons": {"0": 1, "-1": 0}, "capture_of_a_carrier": {"charge_before": 0, "captures": "electron", "zero_phonon_line_eV": 2.44, "relaxation_energy_eV": 1.11, "mean_phonon_energy_meV": 62, "huang_rhys_factor": 18.0, "classical_barrier_to_nonradiative_capture_eV": 0.39, "emission_peak_if_radiative_eV": 1.32, "emission_width_at_300_K_eV": 0.68}}, "structure": {"cell": {"a": 5.914, "b": 6.322, "c": 6.424}, "sites": [["Sn", "2a", 0, 0, 0], ["Ge", "2b", 0, 0.5, 0.5], ["Ge", "4f", 0.2527, 0.5, 0], ["O", "4i", 0, 0, 0.3144], ["O", "4j", 0.5, 0, 0.3107], ["O", "8n", 0.2667, 0.1998, 0]], "relaxed_in": "r²SCAN", "starting_structure": "an ordered model of a disordered alloy, made by putting other elements into a structure from the Materials Project or the Crystallography Open Database and relaxing it with the learned potential PET-OMat"}, "ground_state": {"method": "r²SCAN", "program": "our DFT code", "energy_above_hull_meV_per_atom": 42, "magnetic_order": "none"}, "notes_on_the_results": {"notes": ["Charges from +1 to −1 were calculated, in a supercell of 96 atoms whose images lie 10.8 Å apart. There, at one mean-value k-point, away from Γ, VASP relaxed 23 defect structures with PBEsol, and then, with r²SCAN, the best at each charge that the defect held. A relaxation stops, often at its first step in the second functional, once it is predicted to gain under 4 meV more in the first or 8 meV in the second, and that gain is counted. One that runs out of steps may have up to 50 meV left. The size correction (after Kumagai and Oba) uses a static permittivity of 10.8 to 19.6 by axis. Each of two sites of Ge had its own search through the charges. The numbers here are for the site Ge2, on which the defect costs least in r²SCAN, to within 0.05 eV, at a charge of 0.", "Aligned by the mean electrostatic potential, HSE06's valence-band top lies 0.92 eV below r²SCAN's, and its conduction-band bottom 0.29 eV above r²SCAN's, whose gap is 2.07 eV with the supercell's settings. These values leave out spin–orbit coupling, which hardly changes the ground state's gap. Unless it is said below, a deep level stays put while those edges move, so its depth changes by that edge's shift.", "The formation energies and levels are from single points in our DFT code with r²SCAN, at the same k-point, on the structures that VASP relaxed: the perfect cell's and the defect's at charges of +1, 0 and −1, and also as the trapped hole distorts it. The elements' energies are our DFT code's too, as the chemical potentials are. The structures, the spins, the orbitals that decide which states count, the changes in the larger supercell and the relaxation that follows a capture are VASP's. So are r²SCAN's own gap and band edges above, and the energy by which the perfect crystal traps a carrier, which therefore compares only roughly with the energies here. Any other structure's energy is VASP's, plus the two codes' difference at the nearest of those charges.", "With r²SCAN, VASP also relaxed the states that are stable or nearly so in a larger supercell, of 252 atoms whose images lie 14.1 Å apart, and corrected them likewise. That changed their energies by +0.02 eV at 0 with the hole trapped and −0.01 eV at −1. The results include those changes, while the structures, the relaxation that follows a capture and any other state's energy are the first cell's. Counting from the valence-band top, the first cell alone gave (0/−1) at 0.86 eV.", "At the level (0/−1) the hole is localised on a single O (one with 1 Al, 1 Ge and 1 Sn neighbours). Its energy is taken from the orbital that it empties, in the distorted cell with that orbital filled, since r²SCAN would spread it out, and moves with the valence-band top from r²SCAN to HSE06. It isn't known whether the defect can turn positive, since no starting structure put a second hole into the first one's distortion.", "At a charge of −1, it has 6 O at 1.89 to 1.95 Å, where Ge had 6 O at 1.89 to 1.93 Å. At a charge of 0 the defect has the localised hole. 77% of its orbital is on one O. The O's bond to Ge, of 1.86 Å, lengthens by 0.12 Å, its bond to Al, of 1.89 Å, lengthens by 0.09 Å, and its bond to Sn, of 1.99 Å, lengthens by 0.12 Å.", "These energies put the crystal 42 meV per atom above its competing phases of other formulas, so it is taken as level with them, which narrows the chemical potentials' range or fixes them.", "At a charge of 0 the defect can capture an electron from the conduction-band bottom, which frees 2.44 eV. The atoms then move, by 2.0 amu^½ Å in mass-weighted distance, and give 1.11 eV to phonons, so the emission peaks at 1.32 eV. Of that relaxation, 0.33 eV is the correction for the cell's size, mostly for the ions' polarisation beyond it. The motion and its forces are only those within the cell. By the forces that set off that motion, the phonons' mean energy is 62 meV, and so the Huang–Rhys factor is 18. That makes the band 0.62 eV wide at half its height in the cold, and 0.68 eV at 300 K. The two states' parabolas cross 0.39 eV up, which is the classical barrier to capture without light. Any error in HSE06's gap passes into these energies. Stiff modes rule the phonons' mean energy, so the Huang–Rhys factor is a lower bound. In our tests in GaN, this method's emission peaks were 0.15 to 0.9 eV too low.", "The levels on the other site are only for information, and are from r²SCAN's energies in the first supercell, counted from HSE06's valence-band top. On Ge1 it costs 0.10 eV less in mid-gap, and has (+1/0) unsettled at 0.05 eV; (0/−1) at 0.66 eV.", "By this method a hole also traps itself in the perfect crystal, by 0.21 eV, so no more than the rest of its depth binds it to the defect.", "O₂ is taken as no richer than at 1000 K and 1 bar, and all else is at 0 K. With the Fermi level less than 0.90 eV below the conduction-band bottom its energy is below zero, so it would form until it had pushed the Fermi level back."]}, "run_times": {"this_property": ["Our DFT code, r²SCAN single point, 6 runs: from 5 s (12 atoms, 72 k-points) to 75 s (96 atoms, 1 k-point, spin-polarised) on 4 vCPUs (Intel Xeon), summing to 3.6 min.", "Our DFT code, HSE06 single point (12 atoms, 108 k-points): 17 s on 16 vCPUs (AMD EPYC).", "Our DFT code, r²SCAN single point with band energies, 2 runs (12 atoms, 192 k-points): 6 s (bands at 4 k-points) and 11 s (bands at 18 k-points) on 4 vCPUs.", "Our DFT code, r²SCAN DFPT Γ-point phonons, permittivity and Born charges with their ground state (12 atoms, 5×5×5 k-mesh, further k-points of its own for the field's response): 95 s on 4 vCPUs (Intel Xeon 6975P-C).", "pydefect, finite-size charge corrections, 36 runs: 2 to 4 s each on 4 vCPUs (Intel Xeon), summing to 79 s.", "Its runs, timed or not, include those on the perfect crystal, and any on an element, but not those behind its hull of competing phases."]}}